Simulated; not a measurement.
{"formula": "NbRuSb", "space_group": "F-43m", "property": "point defect", "of": {"defect": "interstitial H"}, "method": {"name": "DD-RSH-CAM supercell at one k-point, with the atoms held where r²SCAN left them after a search in PBEsol, and corrected for its size", "program": "VASP 6.6.1, with our DFT code for the band gap and the permittivities, and pydefect 0.10.1 for the correction", "known_error": "Hydrogen's levels were 0.13 eV from measured ones on average in eight semiconductors."}, "notes": ["Charges from +1 to −1 were calculated, in a supercell of 48 atoms whose images lie 10.7 Å apart. There, at one mean-value k-point, away from Γ, VASP relaxed eleven defect structures with PBEsol, and then, with r²SCAN, the best at each charge that the defect held. A relaxation stops, often at its first step in the second functional, once it is predicted to gain under 4 meV more in the first or 8 meV in the second, and that gain is counted. One that runs out of steps may have up to 50 meV left. The size correction (after Kumagai and Oba) uses a static permittivity of 35.", "This method can miss carriers that trap themselves on low-spin Co in its oxides, so it may miss one on Ru here, and a shallow level may in truth be deep.", "Only its likeliest places were calculated, so a lower one may have been missed. Only the nearest neighbours are listed, so longer bonds may be left out.", "A shallow level's depth isn't the hybrid's own, since the model takes its mass and permittivity from the study in r²SCAN."], "caution": "Some of these results are doubtful; see the notes after them.", "structure": {"cell": {"a": 6.162}, "sites": [["Nb", "4a", 0, 0, 0], ["Ru", "4c", 0.25, 0.25, 0.25], ["Sb", "4b", 0.5, 0.5, 0.5]], "relaxed_in": "r²SCAN", "starting_structure": "a calculated one from the Materials Project"}, "values": {"host_band_gap_eV": 0.82, "stable_charges": [1, 0], "transition_levels": [{"charges": "+1/0", "above_valence_band_eV": 0.82, "below_conduction_band_eV": 0.0, "kind": "shallow donor"}]}, "ground_state": {"method": "r²SCAN", "program": "our DFT code", "energy_above_hull_meV_per_atom": 0, "magnetic_order": "none"}, "notes_on_the_results": {"notes": ["VASP then ran DD-RSH-CAM on two of the defect's structures and on the perfect cell, with the atoms held. Those are the states that were stable in r²SCAN or might become so, and the hybrid hasn't tested any other charge. The valence-band top is the perfect cell's highest level, moved by r²SCAN's step from its k-point to the true top, and the gap of 0.8 eV is DD-RSH-CAM's by our DFT code. These values leave out spin–orbit coupling, which narrows the ground state's gap by 0.02 eV. DD-RSH-CAM's share of exact exchange falls from 100% at short range to 5% at long range, which is the inverse of the crystal's electronic permittivity, and is half way between at 0.3 Å. Where a band edge is made of d levels whose shell isn't full, DD-RSH-CAM's gap can be far too wide: by 1 to 3 eV in the monoxides from MnO to NiO (Liu et al., 2020, J. Phys.: Condens. Matter 32, 015502). In our tests it is 0.7 eV too wide in TiO₂, whose shell is empty, and in LiCoO₂, whose cobalt has no moment, it is 6.5 eV where HSE06 gives 4.2.", "As the Fermi level rises through the gap, the defect's charge goes from +1 to 0. (+1/0) is shallow: no deeper state of its electron was found, and a hydrogen-like model with a calculated band mass of 0.31 free-electron masses binds it by under 0.01 eV. No negative state was found to be stable in the gap.", "Counting from the valence-band top, the study from r²SCAN's energies, in HSE06's gap of 1.0 eV, has (+1/0) shallow, under 0.01 eV from the conduction-band bottom by a hydrogen-like model.", "At a charge of +1, it has 1 Ru at 1.65 Å.", "In DD-RSH-CAM some of the charge is in a band at a charge of 0, so that state is left out.", "These further numbers aren't settled. A state at a charge of 0 isn't counted, since some of the charge is in a band. If it is counted, then by DD-RSH-CAM's own states, at +1 and 0, (+1/0) lies 0.24 eV inside the conduction band. The energy of so spread an electron depends on the cell. At its one k-point, the perfect crystal's lowest empty level lies 0.43 eV above the conduction-band bottom, and the electron gains up to 0.10 eV by exchange with itself.", "The remaining notes are on the crystal's structure and ground state.", "Without spin–orbit coupling, a narrow gap in r²SCAN of a compound of Sb, Te, Hg or Tl can be too wide as well as too narrow."]}, "run_times": {"this_property": ["Our DFT code, r²SCAN DFPT permittivity and Born charges with their ground state (3 atoms, 6×6×6 k-mesh, further k-points of its own for the field's response): 10 s on 4 vCPUs (AMD EPYC).", "Our DFT code, RPA@r²SCAN dielectric matrix at one q-point with its ground state (3 atoms, 2×2×2 k-mesh, 525 empty bands, 150 eV screening cutoff): 4 s on 4 vCPUs (AMD EPYC).", "Our DFT code, DD-RSH-CAM single point (3 atoms, 6×6×6 k-mesh): 10 s on 16 vCPUs (AMD EPYC).", "Our DFT code, DD-RSH-CAM's screened stand-in single point with band energies (3 atoms, 6×6×6 k-mesh, bands at 3 k-points): 25 s on 16 vCPUs (AMD EPYC).", "Our DFT code, r²SCAN single point (3 atoms, 6×6×6 k-mesh): 6 s on 4 vCPUs (AMD EPYC).", "Our DFT code, HSE06 single point with band energies (3 atoms, 6×6×6 k-mesh, bands at 3 k-points): 20 s on 16 vCPUs (AMD EPYC).", "Our DFT code, r²SCAN single point with band energies (3 atoms, 7×7×7 k-mesh, bands at 4 k-points): 5 s on 4 vCPUs (AMD EPYC).", "Our DFT code, r²SCAN DFPT Γ-point phonons, permittivity and Born charges with their ground state (3 atoms, 6×6×6 k-mesh, further k-points of its own for the field's response): 14 s on 4 vCPUs (AMD EPYC).", "pydefect, finite-size charge corrections, 12 runs: 2 to 3 s each on 4 vCPUs, summing to 26 s.", "Its runs, timed or not, include those on the perfect crystal, and the semilocal search for the defect's structures."]}}